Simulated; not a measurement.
{"title": "Next cycle's ligand exchange, on α-cristobalite SiO₂(101) with 4.9 single silanols per nm²: first GaMe₃ binds at O–H and loses Me as CH₄; then H₂O replaces the grafted group's Me with OH, releasing CH₄ (twice); and in this step AlMe₃ monomer binds at the grafted group's O–H and loses Me as CH₄", "sort": "next cycle's ligand exchange", "process": "Steps of this sort occur in a precursor's half-cycle of atomic layer deposition. These molecules and this surface are one of many combinations that were calculated for comparison, and need not be a working process.", "equation": "Ga–O–H* + AlMe₃ → Ga–O–AlMe₂* + CH₄", "notation": "A star marks what is bound to the surface. The atoms before a grafted atom count the surface's hydrogens that its ligands have taken, and it may be bonded to more. Me is methyl. AlMe₃ arrives as a monomer. Such compounds can form dimers or chains, and the energies leave out what it takes to part those.", "surface": "α-cristobalite SiO₂(101) with 4.9 single silanols per nm², carrying the product of O–H* + GaMe₃ → O–GaMe₂* + CH₄, and then of O–GaMe₂* + H₂O → O–GaMe(OH)* + CH₄, and then of O–GaMe(OH)* + H₂O → O–Ga(OH)₂* + CH₄. Its Ga atom is bonded to one O and one OH of the face's own", "molecules": ["GaMe₃, trimethylgallium (TMGa)", "H₂O, water", "AlMe₃, trimethylaluminium (TMA)", "CH₄, methane"], "series": [{"series": "on α-cristobalite SiO₂(101) with 4.9 single silanols per nm²: first GaMe₃ binds at O–H and loses Me as CH₄; then H₂O replaces the grafted group's Me with OH, releasing CH₄ (twice); and in this step MMe₃ binds at the grafted group's O–H and loses Me as CH₄", "what_changes": "the central atom M", "here": "Al (monomer)"}, {"series": "on α-cristobalite SiO₂(101) with 4.9 single silanols per nm², at a grafted M–OH: AlMe₃ monomer binds at O–H and loses Me as CH₄", "what_changes": "the hydroxide or amide that is grafted beneath", "here": "Ga(OH)₂"}], "method": {"slab": "The slab was cut from the bulk crystal, with two sheets of tetrahedra. Its lowest layers are held at the bulk's places, and their cut bonds are capped with H. Its top was annealed with the learned potential PET-MAD-S 1.6, and r²SCAN+rVV10 then chose among several forms. The cell has r²SCAN+rVV10's own lattice constants. For this record DFT relaxed all but the 40 held atoms of the slab's 116 (GaSi₃₂H₁₇O₆₆), in a periodic cell of 12.86 by 12.86 Å at 99° (1.63 nm²) that is 27.5 Å high. Any DFT that went into making the slab beforehand, as for its lattice constants, was done in our DFT code, another plane-wave PAW code.", "dft": "Plane-wave PAW DFT in VASP 6.6.1, with a cutoff of 500 eV, the Γ point alone, Gaussian smearing of 0.01 eV and a dipole correction. Each gas is one molecule in a box, at the same cutoff. The PAW datasets are VASP's Al, C_GW_new, Ga_d, H_GW, O_GW_new and Si, whose projectors are applied in real space on slabs. Structures were converged on r²SCAN+rVV10's own forces, to 0.03 eV/Å unless a doubt says otherwise, by our optimiser, in which a learned potential only chooses the next point. Each energy is then a single point from a fresh start, with its total moment held at a whole number. Where a closed shell on a slab had orbitals that polarise easily, or a narrow gap, a start with opposed moments was tried too, and a triplet if that won, if the gap was narrow or, in r²SCAN+rVV10, if one atom had filled and empty levels close together. A molecule with a small gap was tried at other total moments. Other methods began from r²SCAN+rVV10's moments, and on a slab kept an open shell's total. The lowest state is given, and that search can miss a lower one. The values in HSE06-D3(BJ), rev-vdW-DF2 and RPBE are such single points on r²SCAN+rVV10's structures, and not those methods' own minima or saddles. RPBE has no dispersion term, so can put a state that dispersion binds, as it does a large adsorbed molecule, far too high. Short launches in RPBE start each run, seed its spins, and print the charges of r²SCAN+rVV10's orbitals, which they then hold still. Their energies and forces, of which VASP can warn, aren't used.", "search": "Paths were searched with the potential PET-MAD (PET-MAD-S 1.6, learned from r²SCAN without spin), with D3(BJ) added. From 6 choices of reacting atoms it relaxed 211 poses with the bonds half made, tried to climb from 32 of them to saddles, and drove the bonds from 20 other starts, and found 49 paths, repeats included. The choices were of these sorts: at an OH bonded to one Ga, with that group's own hydrogen; at an OH bonded to one Ga, with the proton of a neighbour, an OH bonded to one Ga. A second learned potential made 182 further searches for saddles and relaxed 200 poses of the adsorbed gas. 5 of the lowest paths were then tried in DFT. The record gives one that runs downhill from the gas if there is one, and otherwise the lowest, preferring those without side reactions. Each saddle has a negative curvature in DFT, and was followed down on both sides. A lower path, or another reaction altogether, may exist. Any barrier between the gas and the path's start wasn't searched for in DFT.", "zero_point_terms": "They are harmonic, from the vibrations of 16 atoms at and around the reacting bonds, with all the others held. Each is for r²SCAN+rVV10's own states, and needn't suit a method whose value is between others. DFT's are from central differences of 0.03 Å, which soften the turning of an X–H, so that a free H₂'s or HF's reads up to about 200i cm⁻¹. "}, "known_errors": ["This sort of step missed our check against measurements. Against 4 measured apparent activation energies, of silanes with silica's OH and of water with Al–CH₃, with zero-point terms added, r²SCAN+rVV10 was off by 0.27 eV on average (31% of their mean size), and too low in 2. On the same structures the error was 0.26 eV (30%) in HSE06-D3(BJ), 0.28 eV (33%) in rev-vdW-DF2, 0.48 eV (56%) in RPBE. Of 5 differences over 0.3 eV between those cases, r²SCAN+rVV10 had the right sign in 3, and was off by 0.45 eV (55%) on average. One reference was measured in supercritical CO₂, and one is our slope through two measured rates. No barrier of a metal precursor, or on a nitride, was checked. As a rough test of energies, one molecule's ligand exchanges in r²SCAN+rVV10 released this share of a whole cycle's measured heat, which includes the film's condensation: 72% for Al₂O₃. These checks, and any counts of repeated searches, are from calculations in our DFT code, another code. On our DFT code's structures for 81 cases, VASP's barriers and energies differed from that code's by a mean 0.016 eV in r²SCAN+rVV10 (1.4% of their mean size), by 0.009 eV or less in HSE06-D3(BJ) and RPBE (under 1%), and by 0.031 eV in rev-vdW-DF2 (3%). In the 38 quickest of 64 cases that were repeated whole, r²SCAN+rVV10's values differed by a median 0.013 eV (1%). But three of those searches ended with another path or site, and had values up to fourfold, or 1.5 eV, apart.", "In 97 random steps of this kind, searched with one potential, a second search with twice the tries found a path more than 0.1 eV lower, or one with no barrier, in 16, where barriers averaged 0.9 eV. Three slower ones hadn't ended, and neither search can find a mechanism that wasn't among its routes.", "In our DFT code, a finer k-mesh moved barriers and reaction energies by under 0.01 eV on average (under 1%), and by 0.17 eV at most.", "Energies are electronic ones, extrapolated to no smearing, with no zero-point, thermal or entropy terms and no spin–orbit coupling. They hold for this slab and coverage, and the slab's size wasn't varied for this case."], "doubts": ["Some of these results are doubtful; see the notes after them."], "reacting_bonds": {"site_and_mechanism": "at an OH bonded to one Ga, with that group's own hydrogen", "bonds_to_form": ["H116–C118", "Al117–O114"], "bonds_to_break": ["O114–H116", "Al117–C118"]}, "outcome": "One saddle was found on the path.", "values": [{"quantity": "barrier"}, {"quantity": "saddle's energy from the gas"}, {"quantity": "reverse barrier"}, {"quantity": "adsorption energy", "definition": "The energy of the adsorbed complex less that of the reactants apart. It's negative where the gas binds, before it reacts. Only places near the reacting sites were searched.", "eV": {"r²SCAN+rVV10": -1.5, "HSE06-D3(BJ)": -1.41, "rev-vdW-DF2": -1.29, "RPBE": -0.57}, "agreement": "The slab's 3 methods with dispersion agree on the sign, and span 0.21 eV, or 14% of r²SCAN+rVV10's value. RPBE, without dispersion, has the same sign as r²SCAN+rVV10.", "zero_point_term_to_add_eV": {"r²SCAN+rVV10": 0.1}}, {"quantity": "reaction energy", "definition": "The energy of the products apart less that of the reactants apart. It's negative where the step releases energy. The surface after was relaxed from this path's end, and may not be in its lowest form.", "eV": {"r²SCAN+rVV10": -2.12, "HSE06-D3(BJ)": -2.04, "rev-vdW-DF2": -1.94, "RPBE": -1.43}, "agreement": "The slab's 3 methods with dispersion agree on the sign, and span 0.18 eV, or 8% of r²SCAN+rVV10's value. RPBE, without dispersion, has the same sign as r²SCAN+rVV10.", "zero_point_term_to_add_eV": {"r²SCAN+rVV10": 0.07}}, {"quantity": "reaction energy to the lowest product found", "definition": "The same equation's energy, to the lowest product of a separate search over sites and conformers, which a learned potential proposed and DFT relaxed. No path to that product was calculated. This case's series take this value. Its route or site, before it relaxed: at an OH on Ga, with the proton of a neighbour, an OH bonded to one Si, with the protons on and beside the graft free to move. In it O97 is bonded to H107 and Si73; O103 is bonded to Si81 and Ga110; O104 is bonded to H112 and Si82; H107 is bonded to O97; O111 is bonded to H113, Al117 and Ga110; H112 is bonded to O104; H113 is bonded to O111; O114 is bonded to H116, Al117 and Ga110; H116 is bonded to O114; Al117 is bonded to O114, O111, C118 and C126.", "eV": {"r²SCAN+rVV10": -3.17, "HSE06-D3(BJ)": -3.05, "rev-vdW-DF2": -2.97, "RPBE": -2.66}, "agreement": "The slab's 3 methods with dispersion agree on the sign, and span 0.20 eV, or 6% of r²SCAN+rVV10's value. RPBE, without dispersion, has the same sign as r²SCAN+rVV10."}, {"quantity": "reaction energy before anything leaves", "definition": "The energy of the path's end less that of the reactants apart.", "eV": {"r²SCAN+rVV10": -2.21, "HSE06-D3(BJ)": -2.14, "rev-vdW-DF2": -2.02, "RPBE": -1.37}, "agreement": "The slab's 3 methods with dispersion agree on the sign, and span 0.19 eV, or 9% of r²SCAN+rVV10's value. RPBE, without dispersion, has the same sign as r²SCAN+rVV10.", "zero_point_term_to_add_eV": {"r²SCAN+rVV10": 0.09}}, {"quantity": "desorption energy of what leaves", "definition": "The energy of the products apart less that of the path's end. It includes the surface's relaxation afterwards, and no barrier to it was searched for.", "eV": {"r²SCAN+rVV10": 0.1, "HSE06-D3(BJ)": 0.1, "rev-vdW-DF2": 0.08, "RPBE": -0.05}, "agreement": "The slab's 3 methods with dispersion agree on the sign, and span 0.02 eV. RPBE, without dispersion, has the opposite sign to r²SCAN+rVV10.", "zero_point_term_to_add_eV": {"r²SCAN+rVV10": -0.02}}], "notes": ["In the search for the lowest product the protons around the graft could move. So its bridging O usually keeps an H, with a neighbouring group having lost one instead, and the graft can gain a further bond to the surface. The equation shows neither.", "HSE06-D3(BJ)'s exact exchange is on VASP's coarser grid (PRECFOCK = Fast). "], "states": {"about": "All of these are r²SCAN+rVV10's, unless a key names another method. An atom's number is its place in the cell, and a bonded neighbour is any atom within about 1.3 times the sum of the covalent radii, which at a saddle can be a mere contact. Energies count from the surface before the step, with any arriving gas far away. An imaginary wavenumber is from DFT's curvature along a direction that the optimiser's model gave, so its size is roughly a lower limit. Stiff vibrations are the harmonic ones above 1300 cm⁻¹, of the atoms around the reacting bonds alone. A slab's gap and edges are those of the whole thin slab at its k-points, surface states and underside included, so they aren't the material's own. Where a molecule has no bound empty level, its LUMO is a state of its box. The dipole is the whole cell's, and is positive where its positive end is on top. Bader's charges are from VASP's smooth valence density, in basins that critic2 found, and in tests lay up to 0.23 e from those of our DFT code (about 6% of Si's, and 10% of H's). ", "in_order": [{"state": "the surface before the step", "is": "a minimum", "lengths_Å": {"O114–H116": 0.96}, "stiff_vibrations_per_cm": [3814], "bonded_neighbours_Å": {"O114": "H116 0.96, Ga110 1.82", "H116": "O114 0.96"}, "bader_charges_e": {"O114": -1.28, "H116": 0.64}, "gap_eV": {"r²SCAN+rVV10": 6.05, "HSE06-D3(BJ)": 7.13}, "band_edges_from_the_vacuum_eV": {"r²SCAN+rVV10": {"highest_filled": -7.76, "lowest_empty": -1.7}, "HSE06-D3(BJ)": {"highest_filled": -8.66, "lowest_empty": -1.53}}, "dipole_e_Å": 0.15}, {"state": "the arriving gas", "is": "a molecule of AlC₃H₉", "lengths_Å": {"Al117–C118": 1.95}, "bonded_neighbours_Å": {"Al117": "C122 1.95, C118 1.95, C126 1.95", "C118": "H121 1.09, H120 1.10, H119 1.10, Al117 1.95"}, "bader_charges_e": {"Al117": 2.25, "C118": -0.64}, "homo_lumo_gap_eV": {"r²SCAN+rVV10": 5.73, "HSE06-D3(BJ)": 6.39}}, {"state": "the adsorbed complex", "is": "a minimum off the path, the lowest that was found with the gas whole, which may lie at another site", "energy_eV": -1.5, "lengths_Å": {"Al117–C118": 1.98, "Al117–O114": 1.9, "C122–H107": 1.73}, "bonded_neighbours_Å": {"H107": "O103 1.04", "O114": "H116 0.97, Ga110 1.87, Al117 1.90", "Al117": "O114 1.90, C126 1.96, C118 1.98, C122 2.04", "C118": "H120 1.10, H119 1.10, H121 1.10, Al117 1.98", "C122": "H124 1.09, H123 1.10, H125 1.10, Al117 2.04"}, "bader_charges_e": {"H107": 0.64, "O114": -1.39, "Al117": 2.32, "C118": -0.66, "C122": -0.7, "sum over the atoms from the gas": 0.11}, "gap_eV": {"r²SCAN+rVV10": 4.59, "HSE06-D3(BJ)": 5.48}, "dipole_e_Å": -0.2}, {"state": "the path's start", "is": "a minimum", "energy_eV": -1.42, "lengths_Å": {"H116–C118": 3.58, "Al117–O114": 1.91, "O114–H116": 0.96, "Al117–C118": 1.96}}, {"state": "the saddle", "is": "a saddle", "energy_eV": -0.71, "lengths_Å": {"H116–C118": 1.49, "Al117–O114": 1.83, "O114–H116": 1.19, "Al117–C118": 2.13}, "angles_deg": {"O114–H116–C118": 153, "Al117–C118–H116": 56, "H116–O114–Al117": 69, "C118–Al117–O114": 82}, "imaginary_wavenumber_per_cm": 1147, "bonded_neighbours_Å": {"O114": "H116 1.19, Ga110 1.80, Al117 1.83", "H116": "O114 1.19, Al117 1.78", "Al117": "H116 1.78, O114 1.83, C126 1.97, C122 1.97, C118 2.13", "C118": "H120 1.09, H121 1.09, H119 1.10, Al117 2.13"}, "bader_charges_e": {"O114": -1.38, "H116": 0.47, "Al117": 2.34, "C118": -0.6}, "gap_eV": {"r²SCAN+rVV10": 5.07, "HSE06-D3(BJ)": 5.87}, "dipole_e_Å": 0.25}, {"state": "the path's end", "is": "a minimum", "energy_eV": -2.21, "lengths_Å": {"H116–C118": 1.09, "Al117–O114": 1.71, "O114–H116": 2.72, "Al117–C118": 3.69}, "bonded_neighbours_Å": {"O114": "Al117 1.71, Ga110 1.76", "H116": "C118 1.09", "Al117": "O114 1.71, O97 2.06, C126 1.96, C122 1.99", "C118": "H120 1.09, H121 1.09, H119 1.09, H116 1.09"}, "bader_charges_e": {"O114": -1.44, "H116": -0.03, "Al117": 2.37, "C118": 0.04}, "gap_eV": {"r²SCAN+rVV10": 4.81, "HSE06-D3(BJ)": 5.66}, "dipole_e_Å": -0.15, "other_bonds_since_the_reactants": "O97–Al117 formed"}, {"state": "the surface after the step", "is": "a minimum", "lengths_Å": {"Al117–O114": 1.71}, "bonded_neighbours_Å": {"O114": "Al117 1.71, Ga110 1.76", "Al117": "O114 1.71, O97 2.05, C126 1.96, C122 1.99"}, "bader_charges_e": {"O114": -1.44, "Al117": 2.37}, "gap_eV": {"r²SCAN+rVV10": 4.79, "HSE06-D3(BJ)": 5.64}, "band_edges_from_the_vacuum_eV": {"r²SCAN+rVV10": {"highest_filled": -6.53, "lowest_empty": -1.74}, "HSE06-D3(BJ)": {"highest_filled": -7.17, "lowest_empty": -1.53}}, "dipole_e_Å": -0.14, "other_bonds_since_the_reactants": "O97–Al117 formed"}, {"state": "the leaving gas", "is": "a molecule of CH₄", "lengths_Å": {"H116–C118": 1.09}, "bonded_neighbours_Å": {"H116": "C118 1.09", "C118": "H119 1.09, H120 1.09, H116 1.09, H121 1.09"}, "bader_charges_e": {"H116": 0.0, "C118": 0.0}, "homo_lumo_gap_eV": {"r²SCAN+rVV10": 9.68, "HSE06-D3(BJ)": 10.15}}]}, "structures": {"about": "Positions in Å of the reacting groups and the atoms that hold them, with the vacuum along +z. The slab is periodic in its plane, so two bonded atoms may be printed a cell apart. The minima and saddles are r²SCAN+rVV10's.", "the path's start": "O97 5.02 8.22 13.77; Ga110 2.84 11.63 14.92; O114 3.19 10.19 16.03; H116 2.52 9.50 15.94; Al117 4.74 9.62 16.99; C118 4.49 10.35 18.79; H119 5.31 10.07 19.47; H120 3.57 9.99 19.26; H121 4.45 11.45 18.81; C122 6.34 10.42 16.08; H123 6.54 11.49 16.23; H124 6.66 10.14 15.07; H125 7.11 9.92 16.69; C126 4.63 7.64 16.81; H127 4.48 7.19 17.80; H128 3.79 7.25 16.20; H129 5.55 7.17 16.43", "the saddle": "O97 4.98 8.15 13.81; Ga110 2.82 11.58 15.02; O114 3.24 10.30 16.22; H116 3.43 10.44 17.38; Al117 4.72 9.37 16.77; C118 4.13 10.15 18.67; H119 5.10 9.75 19.02; H120 3.36 9.61 19.23; H121 4.13 11.19 18.99; C122 6.40 10.21 16.20; H123 6.49 11.29 16.38; H124 6.70 10.00 15.16; H125 7.22 9.75 16.77; C126 4.54 7.42 16.78; H127 4.38 7.05 17.80; H128 3.66 7.06 16.22; H129 5.42 6.87 16.41", "the path's end": "O97 4.95 7.79 14.08; Ga110 2.76 11.38 14.99; O114 3.28 9.84 15.66; H116 3.80 10.47 18.25; Al117 4.74 8.96 15.77; C118 4.50 10.58 19.07; H119 5.49 10.23 18.77; H120 4.16 9.99 19.92; H121 4.57 11.63 19.37; C122 6.40 10.07 15.78; H123 6.33 10.94 16.44; H124 6.88 10.39 14.84; H125 7.16 9.42 16.23; C126 4.73 7.37 16.91; H127 4.69 7.66 17.96; H128 3.85 6.73 16.73; H129 5.62 6.74 16.81"}, "notes_on_the_results": {"doubts": ["The prepared hydroxide is metastable. "]}, "run_times": ["search for the lowest product with the learned potential PET-MAD and D3(BJ), 4 runs (121 to 129 atoms): 587 to 779 s each on 16 vCPUs (AMD EPYC, Intel Xeon).", "first guesses at the step's saddles with the learned potential PET-MAD and D3(BJ), 4 runs (121 to 129 atoms): 324 to 611 s each on 16 vCPUs (AMD EPYC, Intel Xeon).", "relaxations with a learned potential, and not DFT, 5 runs (116 to 129 atoms): 32 to 64 s each on one shared H100.", "checks of the proposed structures with the learned potential PET-MAD and D3(BJ), 5 runs (121 to 129 atoms): 53 to 285 s each on 8 vCPUs (AMD EPYC, Intel Xeon).", "r²SCAN+rVV10 relaxation in VASP, with the learned potential PET-MAD choosing the steps, 28 runs (112 to 129 atoms): 328 to 1,668 s each on 32 vCPUs (AMD EPYC, Intel Xeon).", "r²SCAN+rVV10 single point in VASP, after a rough start in RPBE, 31 runs (112 to 129 atoms): 240 to 613 s each on 32 vCPUs (AMD EPYC, Intel Xeon).", "r²SCAN+rVV10 relaxation of a molecule in VASP, with the learned potential PET-MAD choosing the steps, 5 runs (3 to 13 atoms): 92 to 1,055 s each on 8 vCPUs (AMD EPYC, Intel Xeon).", "r²SCAN+rVV10 single point of a molecule in VASP, after a rough start in RPBE, 5 runs (3 to 13 atoms): 86 to 241 s each on 8 vCPUs (AMD EPYC, Intel Xeon).", "search for the step's paths with the learned potential PET-MAD and D3(BJ) (129 atoms): 3,749 s on 16 vCPUs (AMD EPYC).", "searches for saddles and their ends with a learned potential, and not DFT, 3 runs (129 atoms): 45 to 189 s each on one shared H100.", "turning groups about their bonds, with no energies: 3 s on 4 vCPUs (Intel Xeon).", "r²SCAN+rVV10 search for saddles and their ends in VASP, with the learned potential PET-MAD choosing the steps (129 atoms): 9,885 s on 32 vCPUs (Intel Xeon).", "relaxations with the learned potential PET-MAD and D3(BJ), 2 runs (124 atoms): 90 to 165 s each on 16 vCPUs (AMD EPYC, Intel Xeon).", "rev-vdW-DF2 single point in VASP, after a rough start in RPBE, 6 runs (116 to 129 atoms): 234 to 373 s each on 16 vCPUs (AMD EPYC, Intel Xeon).", "RPBE single point in VASP, after a rough start in RPBE, 6 runs (116 to 129 atoms): 242 to 629 s each on 16 vCPUs (AMD EPYC, Intel Xeon).", "HSE06-D3(BJ) single point in VASP, after a rough start in RPBE, 6 runs (116 to 129 atoms): 536 to 670 s each on 32 vCPUs (AMD EPYC, Intel Xeon).", "rev-vdW-DF2 single point of a molecule in VASP, after a rough start in RPBE, 2 runs (5 to 13 atoms): 30 to 67 s each on 8 vCPUs (AMD EPYC).", "RPBE single point of a molecule in VASP, after a rough start in RPBE, 2 runs (5 to 13 atoms): 17 to 40 s each on 8 vCPUs (AMD EPYC).", "HSE06-D3(BJ) single point of a molecule in VASP, after a rough start in RPBE, 2 runs (5 to 13 atoms): 24 to 89 s each on 8 vCPUs (AMD EPYC).", "r²SCAN+rVV10 force constants by finite differences in VASP, 5 runs (116 to 129 atoms): 2,157 to 17,834 s each on 32 vCPUs (AMD EPYC, Intel Xeon).", "r²SCAN+rVV10 force constants by finite differences in VASP, 2 runs (5 to 13 atoms): 524 to 3,906 s each on 8 vCPUs (AMD EPYC)."]}